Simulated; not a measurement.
{"formula": "CsRb2GeF7", "space_group": "P4/mbm", "property": "refractive index and optical absorption", "method": {"name": "r²SCAN by independent particles, moved to HSE06's gap, without excitons, local fields, phonons or spin–orbit coupling", "program": "dft", "known_error": "In our tests on 54 crystals with direct gaps over 1.2 eV, it missed the refractive index measured below the gap by 3% on average, while Abbe numbers were about a quarter too high, and absorption near the edge was often only half the measured."}, "notes": ["The onsets rest on HSE06's gap, which is too narrow in such halides, and leave out excitons, which lower a real edge and so take back part of that error. In our tests on five, that gap lay from 1.5 eV under the measured edge of absorption to 0.3 above it.", "The remaining notes are on the crystal's structure and ground state.", "The gap of a halide in r²SCAN is typically 25 to 35% too narrow, by our tests."], "caution": "Some of these results are doubtful; see the notes after them.", "values": {"refractive_index_at_long_wavelengths": 1.46, "electronic_permittivity": 2.12, "refractive_index_at_589_nm": 1.46, "refractive_index_at_589_nm_by_polarisation": {"across c": 1.46, "along c": 1.47}, "birefringence_at_long_wavelengths": 0.006, "birefringence_at_589_nm": 0.006, "abbe_number": 99, "onset_of_direct_absorption_at_1_per_μm_eV": 9.24, "onset_above_band_gap_eV": 2.49, "onset_of_direct_absorption_at_10_per_μm_eV": 9.42, "direct_absorption_at_589_nm_per_μm": 0, "efficiency_of_an_ideal_solar_cell_0.5_μm_thick_by_direct_absorption_percent": 0.0}, "structure": {"cell": {"a": 8.144, "c": 5.929}, "sites": [["Cs", "2a", 0, 0, 0], ["Rb", "4h", 0.1924, 0.6924, 0.5], ["Ge", "2d", 0, 0.5, 0], ["F", "2b", 0, 0, 0.5], ["F", "4g", 0.1561, 0.6561, 0], ["F", "8k", 0.3904, 0.8904, 0.2183]], "relaxed_in": "r²SCAN", "starting_structure": "a guess, made by putting other elements into another crystal's structure, and relaxing or resizing it with learned potentials"}, "ground_state": {"method": "r²SCAN", "program": "dft", "energy_above_hull_meV_per_atom": 0, "magnetic_order": "none"}, "notes_on_the_results": {"notes": ["Every transition is moved up by 1.29 eV, which makes the least direct gap 6.75 eV, as in HSE06. That is also its band gap.", "The transition across r²SCAN's least direct gap, at Γ, is weak: its Kane energy 2|p|²/m is 0.15 eV, as a mean over polarisations (0.00 across c and 0.45 along c). That is summed over the 2 transitions within about 0.03 eV of the lowest. The first transition at that point whose mean Kane energy is 1 eV or more lies 2.48 eV higher.", "Direct absorption that is under 1 per μm, but can still matter in a thick piece, begins at the least direct gap of 6.75 eV.", "Some polarisation reaches 1 per μm at 7.46 eV, but from 7.99 to 9.22 eV none does, and only at 9.27 eV do they all. By axis, it is first reached at 7.46 eV across c and 9.27 eV along c. In between, the strongest absorption falls back to 0.00 per μm, at 8.74 eV.", "Up to 14 eV, the mean ε₂, smoothed by 0.1 eV, has peaks of 1.6 at 10.6 eV, 0.74 at 11.7 eV and 2.5 at 13.2 eV.", "A weaker band lies below the main absorption, and the onset at 1 per μm may be either's."]}, "run_times": {"this_property": ["HSE06 single point (22 atoms, 16 k-points): 10 s on 16 vCPUs (AMD EPYC).", "r²SCAN single point with independent-particle optics (22 atoms, 48 k-points, 12-point k-mesh for the optics, 168 bands, k·p interpolation between the k-points): 2.0 min on 4 vCPUs (Intel Xeon).", "r²SCAN single point with independent-particle optics (22 atoms, 48 k-points, 1 k-point for the optics, 47 empty bands): 31 s on 4 vCPUs (Intel Xeon).", "Together these used 13 vCPU-minutes."]}}